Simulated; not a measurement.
{"title": "LaBr₃ leaving (*Br)₃(*O)₂(*OH)₂La, on bare hexagonal La₂O₃(0001) (after 3 HBr)", "sort": "desorption of a product", "process": "chemical etching, by neutral molecules or atoms in a vacuum, with no ions, light or solvent", "equation": "(*Br)₃(*O)₂(*OH)₂La → the surface without it + LaBr₃(g)", "notation": "A star marks an atom that is bound to the rest of the solid, a dot a dangling bond, and (g) one molecule or atom in the gas.", "surface": "bare hexagonal La₂O₃(0001). The surface had already been through *La + *O + HBr(g) → *La–Br + *O–H. Then came *LaBr + *O + HBr(g) → *LaBr–Br + *O–H. Then came *LaBr₂ + *O + HBr(g) → *LaBr₂–Br + *O–H. Each earlier step gave the lowest such product that a search found, whatever its barrier.", "series": [{"series": "A surface atom desorbs with its end groups (the earlier steps: 3 × HBr on one cation; what leaves with it: Br₃)", "what_changes": "the surface and its site", "here": "bare hexagonal La₂O₃(0001); La"}, {"series": "A surface atom desorbs with its end groups (the surface: bare hexagonal La₂O₃(0001); the earlier steps: 3 × HX on one La; what leaves with it: X₃; the atom: La)", "what_changes": "the halogen X", "here": "Br"}], "method": {"slab": "The slab was cut from the bulk crystal, with 2 layers of five planes, of which the lowest is held. Its back is bare and relaxed. For this record DFT relaxed all but the 45 held atoms of the slab's 96 (La₃₆H₃O₅₄Br₃), in a periodic cell of 11.79 by 11.79 Å at 120° (1.20 nm²) that is 27.5 Å high.", "dft": "Plane-wave PAW DFT, with a cutoff of 540 eV (around which the plane waves fade out), the Γ point alone, Gaussian smearing of 0.01 eV and a dipole correction. Each gas is one molecule in a box, at the same cutoff. Structures were converged on r²SCAN+rVV10's own forces, to 0.03 eV/Å unless a doubt says otherwise, by our optimiser, in which a learned potential only chooses the next point. Each energy is then a single point with a search for lower electronic states, magnetic ones included. The values in HSE06-D3(BJ), rev-vdW-DF2, RPBE and ωB97M-V are such single points on r²SCAN+rVV10's structures, and not those methods' own minima or saddles. RPBE has no dispersion term, so can put a state that dispersion binds, as it does a large adsorbed molecule, far too high.", "search": "Paths were searched with the potential PET-MAD (PET-MAD-S 1.6, learned from r²SCAN without spin), with D3(BJ) added. From 1 choice of reacting atoms it relaxed 102 poses with the bonds half made, tried to climb from 13 of them to saddles, and drove the bonds from 10 other starts, and found 6 paths, repeats included. 4 of the lowest paths were then tried in DFT. The record gives the lowest, preferring those without side reactions. A lower path, or another reaction altogether, may exist. Beside those counts, a second search from 27 new starts, with another learned potential, offered DFT two further paths. The lowest product was also sought by a second search, from new starts. DFT also relaxed another form of the surface before the step, which another step's search on this surface had reached.", "zero_point_terms": "They are harmonic, from the vibrations of 18 atoms at and around the reacting bonds, with all the others held.", "warnings": "The optimiser's points go through the program's interface for dynamics, which can warn of a trajectory's energy whenever the search jumps to an unrelated structure. A real change of electronic state at a given structure shows against its single point, and is then listed as a doubt."}, "known_errors": ["This sort of step hasn't been checked against measurements. Where 17 saddles from the same search were set against experiments, mostly for small molecules on silicon and metals, r²SCAN+rVV10's energy from the gas was off by 0.38 eV on average (70% of their mean size), and too low in 16.", "In a random 44 steps with a whole barrier, a harder search from another seed moved that by a mean 0.04 eV (3%), and lowered no highest saddle by over 0.05 eV, but in two it found only a barrier 0.3 or 0.5 eV (5 or 48%) higher. Of eight with a partial or stray path, it lowered one by 1.05 eV (75% of those barriers' mean). Of 11 with no barrier, it gave a saddle in one. ", "Energies are electronic ones, extrapolated to no smearing, with no zero-point, thermal or entropy terms and no spin–orbit coupling. They hold for this slab and coverage, and the slab's size wasn't varied for this case.", "A surface that earlier steps prepared may not be in its lowest form. "], "doubts": ["Some of these results are doubtful; see the notes after them."], "reacting_bonds": {"mechanism_searched": "The reacting La atom and its Br₃ are drawn away from every atom that holds them. They may rest on others before they desorb.", "site_and_mechanism": "directly", "bonds_to_break": ["La73–O68", "La73–O82", "La73–O84", "La73–O85", "Br91–La79", "Br91–La81", "Br93–La75", "Br93–La76", "Br95–La74", "Br95–La77"]}, "outcome": "No saddle was found, and the barrier is unknown. A rough scan of the bonds' lengths rose 0.29 eV above both the path's start and the products apart.", "values": [{"quantity": "barrier", "definition": "No saddle was found, in r²SCAN+rVV10. The other methods didn't test that.", "eV": null}, {"quantity": "reaction energy", "definition": "The energy of the products apart less that of the surface before the step. It's negative where the step releases energy. The surface after is the lowest of 3 relaxed forms.", "eV": {"r²SCAN+rVV10": 5.07, "HSE06-D3(BJ)": 5.65, "rev-vdW-DF2": 4.39, "RPBE": 2.02, "ωB97M-V": 5.25}, "agreement": "The slab's 4 methods with dispersion agree on the sign, and span 1.26 eV, or 25% of r²SCAN+rVV10's value. RPBE, without dispersion, has the same sign as r²SCAN+rVV10.", "zero_point_term_to_add_eV": {"r²SCAN+rVV10": -0.1}}, {"quantity": "reaction energy, from a lower form of the surface", "definition": "The reaction energy, but counted from another form of the surface before the step, which lies 0.26 eV lower in r²SCAN+rVV10 (with La59–O68, La59–O69, La60–O87, O67–La73, O68–La74, O71–La76 and O86–H96 formed, and La59–O86, La60–O67, La60–O69, O68–H96 and La77–Br95 parted). This case's series take this value.", "eV": {"r²SCAN+rVV10": 5.33, "HSE06-D3(BJ)": 5.9, "rev-vdW-DF2": 4.66, "RPBE": 2.24, "ωB97M-V": 5.64}, "agreement": "The slab's 4 methods with dispersion agree on the sign, and span 1.24 eV, or 23% of r²SCAN+rVV10's value. RPBE, without dispersion, has the same sign as r²SCAN+rVV10."}], "states": {"about": "All of these are r²SCAN+rVV10's, unless a key names another method. An atom's number is its place in the cell, and a bonded neighbour is any atom within about 1.3 times the sum of the covalent radii, which at a saddle can be a mere contact. Energies count from the surface before the step, with any arriving gas far away. Stiff vibrations are the harmonic ones above 1300 cm⁻¹, of the atoms around the reacting bonds alone. A slab's gap and edges are those of the whole thin slab at its k-points, surface states and underside included, so they aren't the material's own. Where a molecule has no bound empty level, its LUMO is a state of its box. The dipole is the whole cell's, and is positive where its positive end is on top.", "in_order": [{"state": "the surface before the step", "is": "a minimum", "energy_eV": 0.0, "lengths_Å": {"La73–O68": 2.59, "La73–O82": 2.32, "La73–O84": 2.35, "La73–O85": 2.63, "Br91–La79": 3.16, "Br91–La81": 3.26, "Br93–La75": 3.14, "Br93–La76": 3.45, "Br95–La74": 3.12, "Br95–La77": 3.38}, "stiff_vibrations_per_cm": [2883, 3147, 3722], "bonded_neighbours_Å": {"O68": "H96 0.99, La58 2.45, La73 2.59, La77 2.80, La55 2.97", "La73": "O82 2.32, O84 2.35, O68 2.59, O85 2.63, Br91 2.98, Br93 3.15, Br95 3.23", "La74": "O83 2.27, O82 2.33, O86 2.39, O65 2.60, O69 2.69, Br95 3.12", "La75": "O83 2.29, O87 2.35, O69 2.39, O84 2.42, Br93 3.14", "La76": "O88 2.26, O87 2.29, O85 2.48, O67 2.57, O70 2.60, Br93 3.45", "La77": "O89 2.24, O86 2.45, O85 2.45, O71 2.50, O72 2.61, O68 2.80, Br95 3.38", "La79": "O90 2.31, O88 2.33, O82 2.36, O64 2.67, O70 2.70, Br91 3.16", "La81": "O89 2.33, O90 2.34, O72 2.52, O84 2.62, O64 2.63, O66 2.77, Br91 3.26", "O82": "La73 2.32, La74 2.33, La79 2.36, La55 2.73", "O84": "La73 2.35, La75 2.42, La81 2.62, La57 2.62", "O85": "H92 0.97, La77 2.45, La76 2.48, La73 2.63", "Br91": "La73 2.98, La79 3.16, La81 3.26", "Br93": "La75 3.14, La73 3.15, La76 3.45", "Br95": "La74 3.12, La73 3.23, La77 3.38"}, "bader_charges_e": {"O68": -1.36, "La73": 2.1, "La74": 2.06, "La75": 2.07, "La76": 2.12, "La77": 2.09, "La79": 2.08, "La81": 2.09, "O82": -1.36, "O84": -1.38, "O85": -1.33, "Br91": -0.71, "Br93": -0.74, "Br95": -0.75}, "gap_eV": {"r²SCAN+rVV10": 4.1, "HSE06-D3(BJ)": 5.02}, "band_edges_from_the_vacuum_eV": {"r²SCAN+rVV10": {"highest_filled": -6.85, "lowest_empty": -2.75}, "HSE06-D3(BJ)": {"highest_filled": -7.4, "lowest_empty": -2.38}}, "dipole_e_Å": -0.88}, {"state": "the path's start", "is": "a minimum", "energy_eV": 0.0, "lengths_Å": {"La73–O68": 2.59, "La73–O82": 2.32, "La73–O84": 2.35, "La73–O85": 2.63, "Br91–La79": 3.16, "Br91–La81": 3.26, "Br93–La75": 3.14, "Br93–La76": 3.45, "Br95–La74": 3.12, "Br95–La77": 3.38}}, {"state": "the path's end", "is": "no minimum, but the point to which the atoms were dragged", "energy_eV": 5.36, "lengths_Å": {"La73–O68": 6.14, "La73–O82": 3.27, "La73–O84": 5.19, "La73–O85": 4.39, "Br91–La79": 6.18, "Br91–La81": 5.47, "Br93–La75": 6.28, "Br93–La76": 5.32, "Br95–La74": 5.38, "Br95–La77": 6.9}, "other_bonds_since_the_reactants": "La55–O82, La59–O86, La61–O65 and O69–La74 parted"}, {"state": "the surface after the step", "is": "a minimum", "stiff_vibrations_per_cm": [3307, 3788, 3834], "bonded_neighbours_Å": {"O68": "H96 0.99, La58 2.63, La77 2.64, La59 2.67, La55 2.92, La74 2.97", "La74": "O82 2.27, O83 2.29, O86 2.36, O69 2.53, O65 2.93, O68 2.97", "La75": "O87 2.31, O83 2.37, O84 2.42, O69 2.57, O67 2.57, O66 2.88", "La76": "O88 2.35, O87 2.35, O85 2.46, O67 2.55, O70 2.62, O71 2.70", "La77": "O89 2.27, O86 2.34, O85 2.43, O68 2.64, O71 2.66, O72 2.67", "La79": "O88 2.34, O82 2.35, O90 2.35, O70 2.63, O64 2.66, O65 2.98", "La81": "O90 2.32, O89 2.34, O84 2.44, O64 2.49, O72 2.62, O66 2.76", "O82": "La74 2.27, La79 2.35, La55 2.63", "O84": "H94 0.96, La75 2.42, La81 2.44", "O85": "H92 0.96, La77 2.43, La76 2.46"}, "bader_charges_e": {"O68": -1.37, "La74": 2.05, "La75": 2.11, "La76": 2.11, "La77": 2.12, "La79": 2.08, "La81": 2.1, "O82": -1.36, "O84": -1.32, "O85": -1.32}, "gap_eV": {"r²SCAN+rVV10": 4.14, "HSE06-D3(BJ)": 4.92}, "band_edges_from_the_vacuum_eV": {"r²SCAN+rVV10": {"highest_filled": -5.42, "lowest_empty": -1.29}, "HSE06-D3(BJ)": {"highest_filled": -6.04, "lowest_empty": -1.12}}, "dipole_e_Å": 0.07, "other_bonds_since_the_reactants": "O67–La75 and O84–H94 formed, and La57–O84, La59–O86 and O67–H94 parted"}, {"state": "the leaving gas", "is": "a molecule of LaBr₃", "bonded_neighbours_Å": {"La73": "Br93 2.73, Br95 2.73, Br91 2.73", "Br91": "La73 2.73", "Br93": "La73 2.73", "Br95": "La73 2.73"}, "bader_charges_e": {"La73": 1.97, "Br91": -0.66, "Br93": -0.66, "Br95": -0.66}, "homo_lumo_gap_eV": {"r²SCAN+rVV10": 4.26, "HSE06-D3(BJ)": 4.96}}]}, "structures": {"about": "Positions in Å of the reacting groups and the atoms that hold them, with the vacuum along +z. The minima and saddles are r²SCAN+rVV10's. The slab is periodic in its plane, so two bonded atoms may be printed a cell apart.", "the path's start": "La55 0.00 2.16 12.82; La57 7.77 9.04 12.75; La58 4.01 2.27 12.66; La59 1.99 5.63 12.67; O64 -0.29 -0.15 14.05; O65 -2.21 3.69 14.25; O66 7.77 6.64 14.16; O67 4.33 0.24 14.27; O68 2.40 3.00 14.35; O69 -0.46 6.92 14.33; O70 7.80 0.04 14.26; O71 5.83 3.57 14.30; O72 4.26 6.81 14.20; La73 1.93 1.32 16.26; La74 -0.28 4.63 15.72; La75 -1.87 7.90 15.99; La76 6.09 0.96 15.99; La77 4.14 4.70 15.74; La79 -1.97 0.98 15.77; La81 5.90 8.01 15.68; O82 -0.03 2.32 15.55; O83 -2.09 5.70 16.59; O84 -3.68 9.38 15.33; O85 4.26 2.46 16.70; O86 1.89 5.46 15.13; O87 0.22 8.90 16.34; O88 -3.85 2.22 16.40; O89 5.93 5.83 16.48; O90 -2.10 -1.30 16.12; Br91 -0.04 0.01 18.08; H92 4.16 2.39 17.66; Br93 3.80 -0.19 18.30; H94 -2.40 10.08 14.68; Br95 1.74 4.02 18.02; H96 2.03 3.86 14.70", "the surface after the step": "La55 0.00 2.22 12.80; La57 7.82 9.06 12.73; La58 3.98 2.22 12.72; La59 1.98 5.68 12.66; O64 -0.23 -0.29 14.07; O65 -2.28 3.64 14.10; O66 7.84 6.82 14.14; O67 4.32 -0.08 14.20; O68 2.22 3.51 14.19; O69 -0.02 6.85 14.27; O70 7.90 -0.02 14.27; O71 5.81 3.36 14.26; O72 3.96 6.83 14.24; La74 -0.05 4.74 15.66; La75 -1.82 8.03 15.66; La76 6.02 1.09 15.70; La77 4.02 4.64 15.75; La79 -1.91 1.10 15.60; La81 5.84 7.99 15.65; O82 -0.03 2.48 15.41; O83 -1.97 5.77 16.37; O84 -3.89 9.13 16.28; O85 4.29 2.46 16.79; O86 2.00 5.70 16.32; O87 0.08 9.07 16.45; O88 -3.82 2.26 16.28; O89 5.92 5.74 16.31; O90 -1.94 -1.11 16.42; H92 3.69 2.08 17.44; H94 -3.94 10.09 16.19; H96 1.70 2.92 14.80"}, "notes_on_the_results": {"doubts": ["By the surface after the step, O67–H94 parted too. The equation doesn't show that, and the energies include it.", "Another proposed path, which might be lower, came to nothing in DFT. It reacted in another way first."]}, "run_times": ["search for the lowest product with the learned potential PET-MAD and D3(BJ), 4 runs (92 to 96 atoms): 242 to 393 s each on 16 vCPUs (AMD EPYC, Intel Xeon).", "r²SCAN+rVV10 relaxation, with the learned potential PET-MAD choosing the steps, 17 runs (90 to 96 atoms): 43 to 211 s each on 16 vCPUs (AMD EPYC, Intel Xeon).", "r²SCAN+rVV10 single point, with a search for lower electronic states, 20 runs (90 to 96 atoms): 58 to 175 s each on 16 vCPUs (AMD EPYC, Intel Xeon).", "r²SCAN+rVV10 relaxation of a molecule in the DFT code, with the learned potential PET-MAD choosing the steps, 3 runs (2 to 4 atoms): 13 to 84 s each on 8 vCPUs (AMD EPYC, Intel Xeon).", "r²SCAN+rVV10 single point of a molecule in the DFT code, with a search for lower electronic states, 3 runs (2 to 4 atoms): 16 to 68 s each on 8 vCPUs (AMD EPYC, Intel Xeon).", "relaxations with the learned potential PET-MAD and D3(BJ) (96 atoms): 235 s on 8 vCPUs (AMD EPYC).", "search for the step's paths with the learned potential PET-MAD and D3(BJ) (96 atoms): 2,987 s on 16 vCPUs (AMD EPYC).", "starts for a second search with the learned potential PET-MAD and D3(BJ) (96 atoms): 235 s on 8 vCPUs (AMD EPYC).", "searches for saddles and their ends with a learned potential, and not DFT (96 atoms): 165 s on one shared H100.", "single points on a second search's paths with the learned potential PET-MAD and D3(BJ) (96 atoms): 126 s on 4 vCPUs (Intel Xeon).", "r²SCAN+rVV10 search for saddles and their ends in the DFT code, with the learned potential PET-MAD choosing the steps (96 atoms): 4,799 s on 16 vCPUs (Intel Xeon).", "first guesses at the step's saddles with the learned potential PET-MAD and D3(BJ) (96 atoms): 254 s on 16 vCPUs (AMD EPYC).", "relaxations with a learned potential, and not DFT (92 atoms): 9 s on one shared H100.", "checks of the proposed structures with the learned potential PET-MAD and D3(BJ) (96 atoms): 40 s on 8 vCPUs (Intel Xeon).", "rev-vdW-DF2 single point of a molecule in the DFT code, with a search for lower electronic states (4 atoms): 29 s on 8 vCPUs (AMD EPYC).", "RPBE single point of a molecule in the DFT code, with a search for lower electronic states (4 atoms): 41 s on 8 vCPUs (Intel Xeon).", "HSE06-D3(BJ) single point of a molecule in the DFT code, with a search for lower electronic states (4 atoms): 88 s on 8 vCPUs (Intel Xeon).", "ωB97M-V single point of a molecule in the DFT code, with a search for lower electronic states (4 atoms): 73 s on 8 vCPUs (AMD EPYC).", "rev-vdW-DF2 single point, with a search for lower electronic states, 3 runs (92 to 96 atoms): 48 to 71 s each on 16 vCPUs (AMD EPYC, Intel Xeon).", "RPBE single point, with a search for lower electronic states, 3 runs (92 to 96 atoms): 40 to 78 s each on 16 vCPUs (AMD EPYC, Intel Xeon).", "HSE06-D3(BJ) single point, with a search for lower electronic states, 3 runs (92 to 96 atoms): 17 to 24 s each on one H100.", "ωB97M-V single point, with a search for lower electronic states, 3 runs (92 to 96 atoms): 32 to 44 s each on one H100.", "r²SCAN+rVV10 force constants by finite differences in the DFT code, 2 runs (92 to 96 atoms): 1,384 to 1,716 s each on 16 vCPUs (AMD EPYC 9755).", "r²SCAN+rVV10 force constants by finite differences in the DFT code (4 atoms): 109 s on 8 vCPUs (AMD EPYC)."]}